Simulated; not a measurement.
{"formula": "SrZnOS", "space_group": "Cmc2_1", "property": "elastic stiffness", "method": {"name": "r²SCAN, from the stresses under strains of about 1% with the atoms relaxed, at 0 K", "program": "dft", "known_error": "In our tests of r²SCAN on semiconductors and insulators without moments, the bulk modulus was typically 6% from the measured one (167 crystals), and the shear modulus 4%, mostly too high (57)."}, "notes": ["The constants are the independent ones, in Voigt's notation, with x along a and y in the plane of a and b.", "The first three moduli are a polycrystal's, as Hill's means of Reuss's and Voigt's bounds, and they give the sound speeds and the Debye temperature. The hydrostatic bulk modulus is a single crystal's, in the limit of zero pressure. The minimum conductivity is Cahill's estimate of what vibrations alone would carry in the same solid fully disordered, at high temperature, and isn't the crystal's.", "An elastically stable crystal can still have unstable vibrations.", "The remaining notes are on the crystal's structure and ground state.", "The gap in r²SCAN is typically 20 to 30% too narrow, by our tests."], "structure": {"cell": {"a": 3.917, "b": 13.339, "c": 5.969}, "sites": [["Sr", "4a", 0, 0.1511, 0], ["Zn", "4a", 0, 0.4325, 0.076], ["O", "4a", 0, 0.4454, 0.4052], ["S", "4a", 0, 0.1664, 0.4978]], "relaxed_in": "r²SCAN", "starting_structure": "a calculated one from the Open Quantum Materials Database"}, "values": {"bulk_modulus_GPa": 65.9, "shear_modulus_GPa": 33.0, "young_modulus_GPa": 84.8, "poisson_ratio": 0.29, "elastically_stable": true, "elastic_constants_GPa": {"C11": 122, "C12": 53.2, "C13": 25.5, "C22": 94.5, "C23": 37.2, "C33": 148, "C44": 27.1, "C55": 22.4, "C66": 43.1}, "density_g_per_cm3": 4.28, "hydrostatic_bulk_modulus_GPa": 65.6, "bulk_modulus_bounds_GPa": [65.6, 66.1], "shear_modulus_bounds_GPa": [31.0, 35.0], "universal_anisotropy_index": 0.67, "bulk_over_shear_modulus": 2.0, "young_moduli_along_x_y_z_GPa": [91.4, 66.4, 133], "linear_compressibilities_along_x_y_z_per_TPa": [4.55, 6.28, 4.41], "longitudinal_sound_speed_km_per_s": 5.07, "transverse_sound_speed_km_per_s": 2.78, "mean_sound_speed_km_per_s": 3.09, "debye_temperature_K": 342, "minimum_lattice_thermal_conductivity_W_per_m_K": 0.82}, "ground_state": {"method": "r²SCAN", "program": "dft", "energy_above_hull_meV_per_atom": 9, "magnetic_order": "none"}, "notes_on_the_results": {"notes": ["The remaining notes are on the crystal's structure and ground state.", "The crystal lies 9 meV per atom above another structure of this formula, one from OQMD in space group P6_3mc."]}, "run_times": {"this_property": ["r²SCAN relaxation in a fixed cell for the elastic constants, 6 runs (8 atoms, 144 k-points): from 11 s (4 steps) to 15 s (5 steps) on 16 vCPUs (AMD EPYC), summing to 74 s.", "r²SCAN relaxation in a fixed cell for the elastic constants (8 atoms, 144 k-points, 2 steps): 16 s on 4 vCPUs (AMD EPYC).", "Together these used 21 vCPU-minutes."]}}